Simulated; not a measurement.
{"material": "amorphous SiO₂/largely crystalline HfO₂ with an oxide layer of Ga", "family": "dipole layers between amorphous silica and largely crystalline hafnia", "design": {"dopant": "Ga", "codopant": null, "share": 50}, "added_cations_1e14_per_cm2": {"Ga": 7.26}, "method": "Learned potentials made this structure. NEP89 quenched the two films, and PET-MAD relaxed them, and then, with every mass set to 25 u, melted the middle of the stack at 5000 K, held it at 3200 K for 4.5 ps, cooled it to 1400 K in 9 ps and then to 100 K, and relaxed it. r²SCAN at 500 eV (PAW, Γ point, dipole correction) then relaxed it for up to 12 steps, towards 0.12 eV/Å. Atoms tagged 0 stayed where the potentials put them, and those tagged 2 moved as one body. The undoped stacks' and crystalline oxides' values were calculated beforehand in the DFT code, with the same PAW files. A threshold shift is the vacuum step of a blank, which is the same stack with a layer of HfO₂, less this stack's.", "check_against_measurements": "This method missed its check: for six elements, differences between mean shifts were 0.32 V off, where 0.25 was allowed and predicting no change gives 0.44. That supports a large change's direction, and not its size. The other quantities are unchecked. No measured shift was compared for Ga.", "limits": "There is no silicon channel, gate metal or fixed charge, and the layer was put at the interface by hand. The potentials have no explicit long-range electrostatics. PET-MAD's energies favour large dipoles more than r²SCAN's do, so it probably exaggerates differences between layers. The slab's free faces can set its gap. The melt's height is fixed by an assumed volume for each oxide, which the added thickness mostly repeats.", "note": "This is one small glass. Its step scatters from glass to glass by 0.6 to 1.2 V, depending on the layer, so only the mean of many is a prediction. A state's shares are as the DFT code divides it among the atoms, and another division would give other shares.", "zero_of_the_shifts": "The blank only adds HfO₂ to HfO₂, which should shift nothing, yet its vacuum step lies 0.26 ± 0.05 V from that of the stack with no layer, for an unknown cause. So the zero of these shifts is unsure by about that much, and those from the blank were mostly more negative than the measured ones.", "threshold_shift_of_all_cells_V": {"mean": 0.137, "standard_error": 0.067, "cells": 128, "mean_from_the_stack_with_no_layer": 0.402}, "r2SCAN": {"vacuum_step_hafnia_less_silica_eV": -2.439, "slab_gap_eV": 3.946, "highest_filled_state_shares": {"O": 0.97, "Si": 0.03, "Hf": 0.0, "Ga": 0.0}, "lowest_empty_state_shares": {"O": 0.52, "Si": 0.01, "Hf": 0.25, "Ga": 0.22}, "threshold_shift_V": 1.523, "largest_force_left_eV_per_angstrom": 0.097, "dopants": {"Ga": {"effective_coordination_number": 4.05, "oxygen_bond_angstrom": 1.865, "share_of_its_oxygens_on_Si": 0.33, "share_of_its_oxygens_on_Hf": 0.63}}, "Si_O_Si_bridges": 41, "oxygens_on_one_Si": 14, "O_O_bonds": 0}, "structure_from_the_learned_potentials": {"cell_angstrom": [10.5, 10.5, 29.0], "elements": "O O O O O O O O O O Si O O Si O Si O Si Si Si O O Si O Si Si O O O O O O O O O Si Si Si Si O O O O Si Si Si Si O O O O O O Si O Si Si Si O Si Si O O O Si O O O O O O O O O Hf O O Hf O O O O Hf Hf O Hf Hf O O O O O O O Hf Hf Hf O O O Hf O O O O Hf O O O O O Hf Hf O O O O Hf O O O Hf Hf O O Hf Hf O O O Hf O Hf O O Hf Hf O Hf O Hf O O O Ga O O Ga Ga O Ga O O O O O O Ga Ga Ga O Ga O O", "tags": "11111101011001100110110011000111111010000000110010101101010001010100000021221212222211112112111112211221111222121222221121212211222221111121221111111111111111111111", "positions_angstrom": [[1.894, 4.989, 10.763], [1.143, 5.352, 17.968], [8.772, 9.837, 10.65], [0.624, 0.246, 10.851], [10.033, 3.867, 10.418], [9.047, 3.57, 13.203], [4.453, 9.65, 6.919], [0.668, 2.891, 17.646], [8.537, 1.467, 6.47], [9.189, 6.034, 11.555], [3.104, 5.455, 11.753], [7.376, 3.233, 5.157], [0.946, 4.693, 7.159], [3.595, 9.933, 13.356], [5.744, 0.111, 10.726], [6.876, 3.673, 9.08], [5.668, 2.308, 6.682], [8.449, 10.008, 12.24], [1.185, 1.101, 12.117], [7.638, 4.477, 6.198], [7.54, 4.678, 10.132], [6.97, 2.115, 9.557], [7.037, 1.801, 5.942], [3.736, 7.984, 8.978], [9.2, 2.004, 13.637], [10.074, 10.191, 9.744], [4.227, 7.091, 6.571], [0.634, 2.072, 6.75], [2.06, 8.692, 7.052], [9.657, 9.324, 13.105], [1.852, 5.068, 15.097], [4.233, 6.051, 10.757], [8.275, 1.057, 12.687], [0.199, 1.403, 13.378], [6.23, 2.816, 19.422], [10.15, 5.696, 7.182], [9.742, 8.666, 14.58], [1.544, 3.213, 7.488], [5.978, 0.838, 9.329], [6.539, 0.26, 5.565], [0.088, 8.867, 8.884], [5.784, 6.479, 8.547], [7.687, 3.846, 7.696], [4.573, 2.698, 7.808], [5.791, 9.218, 11.539], [4.881, 7.093, 9.733], [0.469, 8.68, 7.302], [9.09, 5.178, 6.057], [5.947, 7.996, 10.525], [5.279, 3.87, 8.722], [2.768, 5.114, 20.206], [10.352, 9.984, 6.527], [1.572, 2.568, 11.604], [6.231, 5.696, 15.351], [9.738, 0.863, 8.657], [1.123, 3.606, 10.479], [5.798, 6.813, 6.94], [9.101, 5.172, 10.175], [4.536, 1.378, 8.764], [9.944, 0.983, 7.057], [3.575, 8.362, 7.389], [4.389, 9.016, 12.299], [6.461, 5.6, 6.111], [3.652, 4.267, 12.676], [6.073, 9.755, 6.782], [7.064, 9.232, 12.524], [9.519, 5.755, 8.676], [6.605, 8.215, 6.63], [3.15, 3.108, 7.147], [6.627, 10.364, 8.197], [1.504, 2.949, 9.076], [10.481, 7.232, 6.785], [4.621, 1.325, 22.026], [2.55, 7.484, 16.425], [1.118, 8.046, 23.415], [1.116, 9.3, 21.832], [4.685, 5.666, 14.938], [6.367, 5.462, 22.315], [8.388, 0.203, 18.135], [1.121, 6.575, 22.028], [6.367, 4.087, 23.785], [8.115, 9.302, 21.832], [9.868, 5.464, 22.315], [4.62, 2.795, 23.417], [8.657, 8.042, 17.918], [1.128, 3.943, 19.604], [1.829, 7.01, 14.51], [1.334, 7.67, 18.737], [8.118, 6.578, 22.025], [9.99, 5.25, 20.145], [6.685, 4.302, 16.018], [1.121, 4.049, 21.835], [6.528, 7.913, 19.907], [4.223, 7.661, 18.783], [9.021, 5.501, 13.476], [0.978, 9.284, 19.8], [9.917, 1.436, 18.467], [2.87, 1.647, 23.843], [2.868, 4.088, 23.793], [4.62, 0.317, 14.181], [6.534, 1.154, 18.137], [9.863, 1.648, 23.842], [2.87, 6.899, 23.843], [8.278, 2.742, 17.89], [9.771, 7.997, 20.136], [8.018, 3.932, 19.643], [6.213, 5.171, 20.183], [6.368, 9.339, 23.79], [8.119, 1.33, 22.017], [4.618, 6.577, 22.024], [6.263, 9.461, 17.816], [9.866, 0.212, 22.316], [4.464, 3.897, 19.709], [6.367, 6.896, 23.842], [9.868, 6.898, 23.841], [4.624, 9.301, 21.83], [4.615, 4.05, 21.834], [2.868, 0.213, 22.315], [9.867, 2.766, 19.943], [9.842, 0.048, 20.178], [1.117, 1.325, 22.032], [6.028, 6.483, 18.595], [4.62, 8.046, 23.415], [2.863, 10.1, 20.121], [2.868, 9.339, 23.784], [8.118, 2.796, 23.411], [4.885, 9.368, 19.647], [6.564, 0.025, 20.211], [8.118, 4.054, 21.829], [6.373, 1.645, 23.84], [8.117, 8.047, 23.416], [9.867, 4.09, 23.786], [6.37, 0.21, 22.314], [4.624, 0.689, 18.752], [1.076, 0.212, 18.311], [9.927, 6.659, 18.675], [8.126, 9.215, 19.633], [7.289, 6.043, 14.147], [1.118, 2.798, 23.419], [9.606, 4.674, 15.719], [2.869, 5.46, 22.32], [9.863, 9.34, 23.787], [4.39, 5.222, 18.191], [3.078, 0.308, 16.669], [0.782, 4.258, 16.384], [2.476, 6.596, 12.744], [8.057, 5.55, 18.479], [8.247, 3.415, 16.114], [4.326, 1.378, 15.597], [3.303, 2.842, 15.502], [2.225, 9.334, 16.103], [5.919, 1.615, 16.417], [2.471, 0.327, 12.646], [8.284, 8.829, 15.193], [0.475, 9.064, 15.542], [8.835, 1.934, 15.214], [2.805, 8.887, 14.347], [3.578, 4.266, 14.485], [2.815, 6.605, 18.083], [2.827, 0.967, 18.454], [10.257, 7.066, 14.23], [7.356, 8.536, 16.663], [2.806, 2.651, 19.33], [6.381, 6.896, 16.547]]}, "structure_after_r2SCAN": {"cell_angstrom": [10.5, 10.5, 29.0], "elements": "O O O O O O O O O O Si O O Si O Si O Si Si Si O O Si O Si Si O O O O O O O O O Si Si Si Si O O O O Si Si Si Si O O O O O O Si O Si Si Si O Si Si O O O Si O O O O O O O O O Hf O O Hf O O O O Hf Hf O Hf Hf O O O O O O O Hf Hf Hf O O O Hf O O O O Hf O O O O O Hf Hf O O O O Hf O O O Hf Hf O O Hf Hf O O O Hf O Hf O O Hf Hf O Hf O Hf O O O Ga O O Ga Ga O Ga O O O O O O Ga Ga Ga O Ga O O", "tags": "11111101011001100110110011000111111010000000110010101101010001010100000021221212222211112112111112211221111222121222221121212211222221111121221111111111111111111111", "positions_angstrom": [[1.904, 5.006, 10.713], [1.181, 5.325, 17.87], [8.775, 9.842, 10.632], [0.636, 0.252, 10.824], [10.028, 3.87, 10.407], [9.112, 3.537, 13.176], [4.453, 9.65, 6.919], [0.68, 2.866, 17.543], [8.537, 1.467, 6.47], [9.214, 6.03, 11.547], [3.124, 5.449, 11.698], [7.376, 3.233, 5.157], [0.946, 4.693, 7.159], [3.615, 9.936, 13.279], [5.762, 0.123, 10.74], [6.876, 3.673, 9.08], [5.668, 2.308, 6.682], [8.473, 9.99, 12.22], [1.217, 1.107, 12.07], [7.638, 4.477, 6.198], [7.542, 4.677, 10.136], [6.969, 2.116, 9.56], [7.037, 1.801, 5.942], [3.736, 7.984, 8.978], [9.269, 1.974, 13.616], [10.078, 10.191, 9.728], [4.227, 7.091, 6.571], [0.634, 2.072, 6.75], [2.06, 8.692, 7.052], [9.7, 9.296, 13.052], [1.871, 5.065, 15.014], [4.274, 6.06, 10.752], [8.314, 1.032, 12.697], [0.26, 1.356, 13.368], [6.242, 2.766, 19.332], [10.15, 5.696, 7.182], [9.764, 8.635, 14.523], [1.544, 3.213, 7.488], [5.978, 0.838, 9.329], [6.539, 0.26, 5.565], [0.088, 8.867, 8.884], [5.784, 6.479, 8.547], [7.687, 3.846, 7.696], [4.573, 2.698, 7.808], [5.821, 9.216, 11.519], [4.895, 7.108, 9.721], [0.469, 8.68, 7.302], [9.09, 5.178, 6.057], [5.977, 8.014, 10.487], [5.279, 3.87, 8.722], [2.785, 5.058, 20.11], [10.352, 9.984, 6.527], [1.545, 2.604, 11.607], [6.245, 5.672, 15.262], [9.738, 0.863, 8.657], [1.117, 3.626, 10.46], [5.798, 6.813, 6.94], [9.098, 5.174, 10.161], [4.536, 1.378, 8.764], [9.944, 0.983, 7.057], [3.575, 8.362, 7.389], [4.421, 8.982, 12.275], [6.461, 5.6, 6.111], [3.652, 4.245, 12.613], [6.073, 9.755, 6.782], [7.088, 9.218, 12.514], [9.519, 5.755, 8.676], [6.605, 8.215, 6.63], [3.15, 3.108, 7.147], [6.627, 10.364, 8.197], [1.504, 2.949, 9.076], [10.481, 7.232, 6.785], [4.631, 1.262, 21.92], [2.594, 7.492, 16.339], [1.129, 7.983, 23.309], [1.126, 9.236, 21.726], [4.7, 5.662, 14.853], [6.378, 5.398, 22.209], [8.398, 0.161, 18.036], [1.131, 6.511, 21.922], [6.377, 4.023, 23.679], [8.125, 9.238, 21.726], [9.878, 5.4, 22.209], [4.63, 2.731, 23.311], [8.639, 7.988, 17.826], [1.146, 3.9, 19.493], [1.86, 7.012, 14.436], [1.342, 7.63, 18.652], [8.128, 6.514, 21.919], [10.008, 5.199, 20.032], [6.699, 4.288, 15.949], [1.132, 3.985, 21.729], [6.528, 7.872, 19.796], [4.228, 7.616, 18.692], [9.06, 5.469, 13.446], [0.981, 9.244, 19.698], [9.929, 1.4, 18.341], [2.88, 1.583, 23.737], [2.878, 4.024, 23.688], [4.65, 0.296, 14.12], [6.541, 1.113, 18.034], [9.874, 1.585, 23.736], [2.88, 6.835, 23.737], [8.287, 2.712, 17.804], [9.777, 7.95, 20.033], [8.034, 3.88, 19.541], [6.221, 5.123, 20.082], [6.378, 9.275, 23.685], [8.129, 1.266, 21.911], [4.629, 6.513, 21.918], [6.254, 9.431, 17.713], [9.876, 0.149, 22.21], [4.481, 3.841, 19.603], [6.377, 6.832, 23.736], [9.878, 6.834, 23.735], [4.634, 9.238, 21.724], [4.626, 3.986, 21.728], [2.878, 0.149, 22.209], [9.895, 2.705, 19.838], [9.848, -0.001, 20.07], [1.128, 1.261, 21.926], [6.049, 6.433, 18.493], [4.63, 7.982, 23.309], [2.868, 10.05, 20.02], [2.879, 9.276, 23.678], [8.128, 2.733, 23.305], [4.892, 9.32, 19.537], [6.574, -0.026, 20.107], [8.129, 3.99, 21.723], [6.383, 1.582, 23.734], [8.128, 7.983, 23.31], [9.877, 4.026, 23.681], [6.381, 0.146, 22.209], [4.631, 0.653, 18.657], [1.09, 0.172, 18.208], [9.934, 6.618, 18.582], [8.133, 9.173, 19.529], [7.313, 6.005, 14.07], [1.128, 2.734, 23.314], [9.626, 4.683, 15.659], [2.879, 5.396, 22.214], [9.873, 9.276, 23.682], [4.411, 5.18, 18.092], [3.083, 0.309, 16.567], [0.809, 4.234, 16.286], [2.492, 6.587, 12.69], [8.069, 5.496, 18.393], [8.267, 3.411, 16.034], [4.342, 1.377, 15.51], [3.348, 2.861, 15.473], [2.218, 9.338, 16.016], [5.94, 1.603, 16.322], [2.547, 0.364, 12.534], [8.298, 8.777, 15.114], [0.46, 9.063, 15.517], [8.923, 1.918, 15.202], [2.764, 8.921, 14.253], [3.585, 4.265, 14.414], [2.822, 6.58, 17.976], [2.838, 0.928, 18.352], [10.286, 7.046, 14.191], [7.348, 8.508, 16.568], [2.816, 2.602, 19.236], [6.391, 6.865, 16.455]]}, "run_times": ["melt and quench of 2 cells with the learned potential PET-MAD, 64 runs (164 atoms): 2,658 to 6,344 s each on 4 vCPUs (AMD EPYC, Intel Xeon).", "r²SCAN relaxation, 128 runs (164 atoms): 89 to 1,094 s each on 16 vCPUs (AMD EPYC, Intel Xeon).", "HSE06 single point, 4 runs (164 atoms): 358 to 728 s each on 16 vCPUs (AMD EPYC, Intel Xeon)."]}